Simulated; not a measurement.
{"formula": "K2SrCu(NO2)6", "space_group": "Fmmm", "property": "relaxed structure and formation energy", "method": {"name": "r²SCAN", "program": "dft", "known_error": "On oxides and halides in our tests, it missed measured formation enthalpies by 0.07 eV per atom and volumes by 1% on average. Its competing phases and elements may have used one too. Put on one zero, their energies agreed within 0.13 meV per atom in nine of ten, but about one magnetic run in fifty ended in another state."}, "notes": ["A learned potential took the relaxation's first steps, and DFT finished it. No distortion of lower symmetry was looked for, except any that an order of spins or orbitals brings, so the crystal may be unstable against one.", "The hull is built from a list of measured and predicted phases of these elements, in the same method. Most of those were relaxed by a learned potential and then loosely by DFT, which in a few left the potential's cell as it was.", "In our tests the cohesive energies of 22 transition metals missed by 0.4 eV per atom on average, and a compound carries its elements' errors in proportion.", "A label such as N1 counts that element's sites, in the structure's order.", "Our list of phases has no other structure of this formula, so none was compared.", "Its gap is called direct or indirect in the zone of the magnetic cell, which is twice as large as the crystal's primitive cell and folds its bands.", "r²SCAN can choose the wrong magnetic order, or give one to a crystal that really has none."], "caution": "Some of these results are doubtful; see the notes after them.", "structure": {"cell": {"a": 10.367, "b": 10.401, "c": 10.905}, "sites": [["K", "8f", 0.25, 0.25, 0.25], ["Sr", "4a", 0, 0, 0], ["Cu", "4b", 0, 0, 0.5], ["N", "8g", 0.3042, 0, 0], ["N", "8h", 0, 0.3044, 0], ["N", "8i", 0, 0, 0.2876], ["O", "16m", 0, 0.1022, 0.2268], ["O", "16n", 0.2424, 0, 0.0977], ["O", "16o", 0.1028, 0.2428, 0]], "relaxed_in": "r²SCAN", "before_relaxation": {"source": "a measured one from the Crystallography Open Database", "space_group": "Fmmm", "cell": {"a": 10.43, "b": 10.462, "c": 10.937}, "sites": [["K", "8f", 0.25, 0.25, 0.25], ["Sr", "4a", 0, 0, 0], ["Cu", "4b", 0, 0, 0.5], ["N", "8g", 0.3054, 0, 0], ["N", "8h", 0, 0.3049, 0], ["N", "8i", 0, 0, 0.2888], ["O", "16m", 0, 0.1013, 0.228], ["O", "16n", 0.2427, 0, 0.097], ["O", "16o", 0.1016, 0.2429, 0]]}}, "values": {"formation_energy_eV_per_atom": -0.853, "energy_above_hull_meV_per_atom": 141, "cohesive_energy_eV_per_atom": 4.04, "band_gap_eV": 0.8, "gap_is_direct": false, "least_direct_gap_eV": 0.82, "density_g_per_cm3": 2.85, "volume_Å3_per_atom": 13.36, "magnetic_order": "antiferromagnetic", "kind_of_order_is_decided_in_this_method": true, "net_moment_μB_per_formula_unit": 0.0, "dimensions_of_bonding": 3, "is_polar": false, "nearest_neighbours_Å": {"N–O": 1.24, "Cu–N": 2.03, "Sr–O": 2.69, "K–O": 3.02}, "neighbours": {"K": "12 O (4 at 3.02, 4 at 3.09 and 4 at 3.13 Å) [KO₁₂ icosahedron]", "Sr": "12 O (4 at 2.69, 4 at 2.73 and 4 at 2.74 Å) [distorted SrO₁₂ icosahedron]", "Cu": "6 N (4 at 2.03 and 2 at 2.32 Å) [CuN₆ octahedron, uneven bonds]", "N1 and N2": "2 O at 1.24 Å (118° apart) and 1 Cu at 2.03 Å", "N3": "2 O at 1.25 Å (116° apart) and 1 Cu at 2.32 Å", "O1, O2 and O3": "1 N at 1.24 to 1.25 Å, 1 Sr at 2.69 to 2.74 Å and 2 K at 3.02 to 3.13 Å"}, "lowest_mixture_of_other_formulas": [{"formula": "KNO3", "space_group": "Pnma", "share_of_atoms": 0.455, "formation_energy_eV_per_atom": -1.059, "structure_is_from": "the Materials Project"}, {"formula": "Sr(NO3)2", "space_group": "Pa-3", "share_of_atoms": 0.307, "formation_energy_eV_per_atom": -1.171, "structure_is_from": "the Materials Project"}, {"formula": "N2", "space_group": "Pa-3", "share_of_atoms": 0.114, "formation_energy_eV_per_atom": -0.016, "structure_is_from": "the Materials Project"}, {"formula": "SrCu2O4", "space_group": "I4_1/a", "share_of_atoms": 0.08, "formation_energy_eV_per_atom": -1.467, "structure_is_by_analogy": true}, {"formula": "CuO", "space_group": "C2/c", "share_of_atoms": 0.045, "formation_energy_eV_per_atom": -0.771, "structure_is_from": "the Materials Project"}], "energy_above_that_mixture_meV_per_atom": 141}, "measured": ["Measured at an unlisted temperature: a = 10.430 Å, b = 10.462 Å and c = 10.937 Å (Takagi et al., Acta Crystallographica B 32, 2524, 1976; COD 2106600). The relaxed volume is 1.5% smaller. In the measured cell, the relaxed fractional coordinates put every atom within 0.02 Å of its measured place.", "Measured: volume 13.56 Å³/atom (diffraction)."], "notes_on_the_results": {"notes": ["The formation energy is relative to bcc K, fcc Sr (ferromagnetic in r²SCAN, unlike the real metal; the moments lower it by about 8 meV per atom), fcc Cu, N₂ molecules and O₂ molecules.", "The relaxed crystal is itself among the listed phases, one from the Materials Project, and the Materials Project or the COD lists a sample in its space group.", "The spins lie 7.3 Å or more apart and hardly couple, so they would be paramagnetic at all but the lowest temperatures.", "Without a U, the gap in r²SCAN of a compound with moments on an open d shell can be several times too narrow."]}, "run_times": {"relaxation_and_ground_state": ["The learned potential PET-MAD, first guess at the structure, which DFT may not use (22 atoms): 15 s on 4 vCPUs (AMD EPYC).", "r²SCAN single point, 3 runs (22 atoms): from 10 s (4×4×4 k-mesh, light settings) to 19 s (3×3×3 k-mesh, spin-polarised) on 4 vCPUs (AMD EPYC), summing to 46 s.", "r²SCAN single point, 7 runs (spin-polarised): from 12 s (22 atoms, 128 k-points) to 28 s (44 atoms, 64 k-points) on 16 vCPUs (AMD EPYC), summing to 2.0 min.", "r²SCAN relaxation (22 atoms, 4×4×4 k-mesh, spin-polarised, 5 steps): 13 s on 16 vCPUs (AMD EPYC).", "r²SCAN single point with band energies, 2 runs (44 atoms, 64 k-points, spin-polarised): 31 s (bands at 24 k-points) and 61 s (bands at 53 k-points) on 16 vCPUs (AMD EPYC).", "Together these used 64 vCPU-minutes."]}}